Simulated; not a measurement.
{"material": "amorphous SiO₂/largely crystalline HfO₂ with an oxide layer of 75% Al and 25% Nb", "family": "dipole layers between amorphous silica and largely crystalline hafnia", "design": {"dopant": "Nb", "codopant": "Al", "share": 75}, "added_cations_1e14_per_cm2": {"Al": 5.44, "Nb": 1.81}, "method": "Learned potentials made this structure. NEP89 quenched the two films, and PET-MAD relaxed them, and then, with every mass set to 25 u, melted the middle of the stack at 5000 K, held it at 3200 K for 4.5 ps, cooled it to 1400 K in 9 ps and then to 100 K, and relaxed it. r²SCAN at 500 eV (PAW, Γ point, dipole correction) then relaxed it for up to 12 steps, towards 0.12 eV/Å. Atoms tagged 0 stayed where the potentials put them, and those tagged 2 moved as one body. The undoped stacks' and crystalline oxides' values were calculated beforehand in the DFT code, with the same PAW files. A threshold shift is the vacuum step of a blank, which is the same stack with a layer of HfO₂, less this stack's.", "check_against_measurements": "This method missed its check: for six elements, differences between mean shifts were 0.32 V off, where 0.25 was allowed and predicting no change gives 0.44. That supports a large change's direction, and not its size. The other quantities are unchecked. Measured with Al alone, in other stacks: +40 mV for each 10¹⁴/cm² (Suarez-Segovia et al., IEEE Electron Device Letters), and +0.12 V for 0.56 nm of its oxide (Zheng et al., IEEE Transactions on Electron Devices, 2022). No measured shift was compared for Nb.", "limits": "There is no silicon channel, gate metal or fixed charge, and the layer was put at the interface by hand. The potentials have no explicit long-range electrostatics. PET-MAD's energies favour large dipoles more than r²SCAN's do, so it probably exaggerates differences between layers. The slab's free faces can set its gap. The melt's height is fixed by an assumed volume for each oxide, which the added thickness mostly repeats.", "note": "This is one small glass. Its step scatters from glass to glass by 0.6 to 1.2 V, depending on the layer, so only the mean of many is a prediction. A state's shares are as the DFT code divides it among the atoms, and another division would give other shares.", "zero_of_the_shifts": "The blank only adds HfO₂ to HfO₂, which should shift nothing, yet its vacuum step lies 0.26 ± 0.05 V from that of the stack with no layer, for an unknown cause. So the zero of these shifts is unsure by about that much, and those from the blank were mostly more negative than the measured ones.", "threshold_shift_of_all_cells_V": {"mean": 0.291, "standard_error": 0.074, "cells": 128, "mean_from_the_stack_with_no_layer": 0.556}, "r2SCAN": {"vacuum_step_hafnia_less_silica_eV": -2.378, "slab_gap_eV": 3.314, "highest_filled_state_shares": {"O": 0.94, "Si": 0.01, "Hf": 0.01, "Nb": 0.0, "Al": 0.04}, "lowest_empty_state_shares": {"O": 0.36, "Si": 0.01, "Hf": 0.07, "Nb": 0.55, "Al": 0.01}, "threshold_shift_V": 0.433, "largest_force_left_eV_per_angstrom": 0.11, "dopants": {"Al": {"effective_coordination_number": 4.04, "oxygen_bond_angstrom": 1.774, "share_of_its_oxygens_on_Si": 0.29, "share_of_its_oxygens_on_Hf": 0.62}, "Nb": {"effective_coordination_number": 3.94, "oxygen_bond_angstrom": 1.854, "share_of_its_oxygens_on_Si": 0.12, "share_of_its_oxygens_on_Hf": 0.5}}, "Si_O_Si_bridges": 43, "oxygens_on_one_Si": 10, "O_O_bonds": 0}, "structure_from_the_learned_potentials": {"cell_angstrom": [10.5, 10.5, 29.0], "elements": "O O O O O Si Si O Si Si Si Si O O O O O O Si O O O Si O Si Si O Si Si O O O O O O Si O O O O Si O O O O Si Si Si O O O Si Si Si O O O O O O O Si O O O Si O O Si Si O O Hf Hf O Hf Hf O Hf O O O O O Hf O O O O Hf O O Hf Hf Hf Hf Hf O Hf O O Hf Hf O O O O O O O O Hf O O Hf O Hf O O O O O Hf O O Hf O O O O O Hf O O O O Hf O Hf O O O Hf O O Nb O O O O Al O O O O O Al Al Al O O Nb Al O O Al", "tags": "1110001010101101001111000100110001011100111010110101001111011100011100002121211222111211111221211111222121112222222222212111111221222111211212221111111111111111111111", "positions_angstrom": [[7.081, 0.713, 9.752], [1.127, 8.047, 9.511], [10.282, 8.572, 12.456], [3.056, 2.138, 5.363], [9.836, 2.84, 7.655], [6.588, 8.017, 8.612], [9.424, 7.26, 12.023], [6.633, 6.939, 7.408], [2.722, 8.219, 9.345], [5.746, 5.693, 6.92], [6.241, 5.928, 14.142], [9.728, 3.36, 6.101], [9.065, 10.001, 10.706], [1.736, 4.73, 13.343], [7.892, 8.933, 8.458], [2.504, 1.932, 11.631], [4.562, 0.267, 6.53], [6.863, 2.815, 7.595], [6.417, 7.41, 11.687], [0.268, 3.413, 11.721], [7.306, 2.381, 11.887], [6.439, 7.3, 10.066], [1.737, 2.535, 6.196], [1.404, 1.349, 7.272], [3.181, 6.99, 6.776], [0.505, 6.601, 9.843], [0.522, 5.616, 8.604], [4.098, 9.515, 7.396], [9.627, 10.084, 12.245], [4.346, 1.306, 16.336], [2.936, 9.624, 8.548], [5.341, 8.984, 8.286], [10.031, 4.957, 6.226], [0.246, 0.774, 12.215], [1.696, 6.51, 6.374], [0.904, 1.947, 11.318], [3.445, 7.87, 10.714], [3.082, 9.899, 12.161], [3.284, 7.019, 8.41], [5.412, 4.876, 8.281], [3.574, 0.928, 12.349], [0.589, 1.718, 9.752], [5.952, 6.083, 12.532], [1.871, 3.975, 6.965], [8.865, 5.536, 16.584], [6.883, 3.196, 6.001], [3.819, 8.472, 12.15], [0.647, 4.926, 12.147], [3.531, 8.483, 6.274], [3.377, 7.489, 13.333], [0.426, 2.668, 5.24], [3.378, 0.317, 15.395], [5.512, 3.273, 8.396], [0.095, 1.511, 8.228], [9.539, 6.876, 10.438], [7.905, 7.686, 12.227], [1.342, 5.79, 10.987], [9.94, 5.865, 12.76], [6.562, 4.777, 5.871], [5.04, 1.028, 11.665], [8.66, 10.383, 13.487], [8.368, 10.29, 9.267], [9.449, 0.382, 8.13], [4.343, 6.039, 6.195], [8.344, 2.953, 5.393], [6.294, 1.694, 10.838], [5.566, 2.826, 9.92], [5.444, 8.623, 12.136], [0.892, 5.282, 7.066], [4.426, 1.811, 6.154], [4.299, 2.592, 7.577], [5.72, 2.302, 5.305], [7.422, 1.799, 23.33], [0.274, 3.163, 19.63], [2.169, 0.655, 23.749], [0.517, 8.305, 19.622], [3.921, 1.806, 23.329], [0.959, 7.522, 17.696], [9.211, 0.477, 18.508], [2.166, 5.909, 23.757], [0.418, 3.059, 21.75], [9.169, 8.349, 23.698], [5.67, 4.236, 20.093], [1.55, 8.207, 15.193], [4.122, 3.119, 19.644], [5.673, 0.655, 23.752], [4.259, 9.658, 18.053], [2.173, 3.792, 20.035], [2.2, 6.898, 19.831], [7.44, 3.018, 19.562], [9.113, 1.803, 19.996], [0.416, 5.584, 21.942], [3.916, 7.059, 23.327], [5.764, 0.279, 17.59], [9.169, 9.716, 22.22], [5.57, 5.783, 18.133], [7.363, 8.258, 19.553], [5.689, 9.415, 20.164], [7.806, 3.745, 16.268], [0.349, 4.794, 18.331], [9.166, 5.907, 23.76], [0.418, 1.802, 23.33], [5.67, 9.72, 22.224], [5.612, 1.858, 19.033], [5.668, 5.911, 23.756], [2.202, 9.427, 20.12], [0.491, 1.879, 18.131], [0.324, 9.789, 18.218], [7.421, 0.334, 21.932], [5.668, 3.097, 23.704], [9.169, 3.094, 23.712], [2.168, 9.723, 22.22], [2.165, 8.35, 23.693], [0.418, 8.31, 21.74], [7.419, 7.056, 23.329], [0.418, 0.337, 21.934], [9.168, 4.466, 22.237], [7.428, 3.057, 21.751], [5.665, 8.351, 23.699], [8.055, 2.302, 14.81], [3.919, 8.311, 21.74], [9.164, 7.071, 19.283], [2.178, 5.8, 18.225], [3.991, 9.337, 15.377], [7.456, 4.691, 18.351], [3.473, 7.427, 15.279], [9.694, 0.408, 16.216], [7.423, 8.306, 21.742], [3.918, 5.583, 21.944], [9.286, 8.293, 16.039], [3.922, 0.337, 21.936], [5.668, 4.471, 22.234], [2.17, 3.096, 23.704], [8.098, 2.239, 17.716], [9.124, 4.335, 20.07], [7.121, 7.114, 14.762], [0.417, 7.058, 23.326], [3.894, 7.01, 17.656], [3.946, 8.39, 19.539], [9.167, 0.65, 23.75], [9.213, 9.493, 20.111], [7.42, 5.583, 21.943], [2.166, 4.47, 22.233], [3.92, 3.059, 21.747], [7.224, 4.594, 14.301], [0.44, 8.928, 16.413], [3.37, 1.084, 13.97], [3.835, 4.499, 18.233], [6.951, 7.259, 17.604], [3.098, 3.372, 15.583], [6.993, 2.964, 13.486], [1.821, 0.346, 15.988], [4.877, 5.928, 15.054], [5.87, 3.773, 16.582], [0.309, 3.086, 15.625], [5.616, 6.933, 19.714], [0.574, 1.532, 16.406], [8.033, 7.1, 16.193], [9.151, 5.502, 18.478], [2.068, 5.828, 16.077], [5.359, 2.775, 13.923], [1.658, 4.287, 15.13], [4.782, 2.867, 15.5], [7.495, 9.917, 18.351], [6.796, 0.115, 15.928], [8.233, 0.523, 15.048]]}, "structure_after_r2SCAN": {"cell_angstrom": [10.5, 10.5, 29.0], "elements": "O O O O O Si Si O Si Si Si Si O O O O O O Si O O O Si O Si Si O Si Si O O O O O O Si O O O O Si O O O O Si Si Si O O O Si Si Si O O O O O O O Si O O O Si O O Si Si O O Hf Hf O Hf Hf O Hf O O O O O Hf O O O O Hf O O Hf Hf Hf Hf Hf O Hf O O Hf Hf O O O O O O O O Hf O O Hf O Hf O O O O O Hf O O Hf O O O O O Hf O O O O Hf O Hf O O O Hf O O Nb O O O O Al O O O O O Al Al Al O O Nb Al O O Al", "tags": "1110001010101101001111000100110001011100111010110101001111011100011100002121211222111211111221211111222121112222222222212111111221222111211212221111111111111111111111", "positions_angstrom": [[7.124, 0.696, 9.748], [1.164, 8.042, 9.557], [10.383, 8.54, 12.417], [3.056, 2.138, 5.363], [9.836, 2.84, 7.655], [6.588, 8.017, 8.612], [9.496, 7.238, 12.01], [6.633, 6.939, 7.408], [2.752, 8.22, 9.352], [5.746, 5.693, 6.92], [6.423, 5.95, 14.121], [9.728, 3.36, 6.101], [9.136, 9.979, 10.675], [1.856, 4.781, 13.319], [7.892, 8.933, 8.458], [2.587, 1.919, 11.564], [4.562, 0.267, 6.53], [6.863, 2.815, 7.595], [6.499, 7.415, 11.673], [0.363, 3.389, 11.761], [7.4, 2.381, 11.837], [6.47, 7.295, 10.061], [1.737, 2.535, 6.196], [1.404, 1.349, 7.272], [3.181, 6.99, 6.776], [0.55, 6.587, 9.841], [0.522, 5.616, 8.604], [4.098, 9.515, 7.396], [9.737, 10.052, 12.19], [4.513, 1.35, 16.279], [2.936, 9.624, 8.548], [5.341, 8.984, 8.286], [10.031, 4.957, 6.226], [0.366, 0.732, 12.178], [1.696, 6.51, 6.374], [0.981, 1.936, 11.292], [3.521, 7.879, 10.7], [3.17, 9.897, 12.163], [3.284, 7.019, 8.41], [5.412, 4.876, 8.281], [3.658, 0.932, 12.299], [0.601, 1.738, 9.744], [6.06, 6.09, 12.53], [1.871, 3.975, 6.965], [9.075, 5.564, 16.512], [6.883, 3.196, 6.001], [3.917, 8.476, 12.129], [0.73, 4.916, 12.139], [3.531, 8.483, 6.274], [3.519, 7.477, 13.321], [0.426, 2.668, 5.24], [3.542, 0.373, 15.334], [5.512, 3.273, 8.396], [0.095, 1.511, 8.228], [9.583, 6.84, 10.434], [7.988, 7.702, 12.196], [1.406, 5.764, 10.962], [10.016, 5.846, 12.755], [6.562, 4.777, 5.871], [5.126, 1.015, 11.639], [8.787, 10.359, 13.441], [8.397, 10.274, 9.257], [9.449, 0.382, 8.13], [4.343, 6.039, 6.195], [8.344, 2.953, 5.393], [6.362, 1.701, 10.81], [5.606, 2.829, 9.919], [5.538, 8.632, 12.131], [0.892, 5.282, 7.066], [4.426, 1.811, 6.154], [4.299, 2.592, 7.577], [5.72, 2.302, 5.305], [7.647, 1.814, 23.253], [0.489, 3.206, 19.552], [2.394, 0.671, 23.673], [0.736, 8.36, 19.541], [4.146, 1.821, 23.253], [1.19, 7.588, 17.637], [9.407, 0.52, 18.44], [2.391, 5.925, 23.681], [0.643, 3.074, 21.674], [9.394, 8.364, 23.622], [5.885, 4.25, 20.028], [1.725, 8.256, 15.137], [4.339, 3.149, 19.568], [5.898, 0.671, 23.676], [4.496, 9.664, 17.97], [2.387, 3.843, 19.963], [2.404, 6.936, 19.774], [7.644, 3.053, 19.483], [9.323, 1.847, 19.927], [0.641, 5.6, 21.866], [4.142, 7.075, 23.25], [5.972, 0.318, 17.501], [9.394, 9.732, 22.144], [5.774, 5.82, 18.033], [7.574, 8.29, 19.462], [5.91, 9.44, 20.091], [8.01, 3.766, 16.186], [0.557, 4.837, 18.253], [9.392, 5.923, 23.683], [0.643, 1.817, 23.254], [5.895, 9.736, 22.148], [5.822, 1.898, 18.951], [5.894, 5.927, 23.68], [2.433, 9.485, 20.036], [0.683, 1.935, 18.048], [0.535, 9.854, 18.155], [7.646, 0.349, 21.855], [5.893, 3.113, 23.628], [9.395, 3.109, 23.636], [2.393, 9.738, 22.144], [2.39, 8.366, 23.616], [0.643, 8.326, 21.664], [7.644, 7.072, 23.253], [0.643, 0.353, 21.858], [9.393, 4.482, 22.161], [7.653, 3.072, 21.674], [5.89, 8.367, 23.622], [8.218, 2.309, 14.738], [4.144, 8.327, 21.664], [9.382, 7.112, 19.195], [2.386, 5.842, 18.17], [4.152, 9.391, 15.303], [7.667, 4.73, 18.282], [3.651, 7.472, 15.255], [9.869, 0.453, 16.142], [7.648, 8.321, 21.666], [4.143, 5.599, 21.867], [9.484, 8.34, 16.022], [4.147, 0.353, 21.86], [5.894, 4.487, 22.158], [2.396, 3.112, 23.628], [8.279, 2.26, 17.644], [9.34, 4.376, 19.989], [7.351, 7.121, 14.693], [0.642, 7.074, 23.25], [4.088, 7.058, 17.611], [4.164, 8.414, 19.458], [9.392, 0.666, 23.674], [9.424, 9.529, 20.037], [7.646, 5.599, 21.867], [2.391, 4.485, 22.157], [4.146, 3.074, 21.671], [7.39, 4.602, 14.252], [0.639, 8.996, 16.351], [3.483, 1.137, 13.915], [4.047, 4.547, 18.176], [7.165, 7.294, 17.524], [3.249, 3.423, 15.534], [7.13, 2.97, 13.436], [1.998, 0.4, 15.949], [5.102, 5.992, 15.097], [6.076, 3.789, 16.537], [0.437, 3.137, 15.57], [5.835, 6.948, 19.633], [0.738, 1.579, 16.33], [8.254, 7.129, 16.124], [9.356, 5.535, 18.407], [2.261, 5.878, 16.026], [5.506, 2.813, 13.895], [1.798, 4.336, 15.098], [4.941, 2.926, 15.468], [7.695, 9.963, 18.285], [6.964, 0.112, 15.84], [8.397, 0.536, 14.98]]}, "run_times": ["melt and quench of 2 cells with the learned potential PET-MAD, 64 runs (166 atoms): 2,433 to 7,485 s each on 4 vCPUs (AMD EPYC, Intel Xeon).", "r²SCAN relaxation, 128 runs (166 atoms): 93 to 1,123 s each on 16 vCPUs (AMD EPYC, Intel Xeon).", "HSE06 single point, 4 runs (166 atoms): 483 to 681 s each on 16 vCPUs (AMD EPYC)."]}